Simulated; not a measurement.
{"formula": "Zr2BBi", "space_group": "P6_3/mmc", "property": "optical response and colour of a metal", "method": {"name": "r²SCAN", "program": "dft", "known_error": "In our tests on 21 metals, its reflectance near 633 nm missed the measured one by 4 percentage points in the median, but by 19 to 28 in copper, TiN and AuAl₂, and in an earlier test by 38 in VN."}, "notes": ["The spectrum is that of independent particles, without local fields or spin–orbit coupling. The free electrons' damping isn't calculated, but taken as 0.1 eV. The transitions between bands are smeared by 0.1 eV, and their lifetimes, which would smooth peaks and dips, are left out.", "A reflectance is a flat surface's at normal incidence, and the colour is that of its mirror reflection in daylight. They and ε are means over polarisations. The film is free-standing and has that mean ε, and the sunlight is AM1.5G. The sphere is far smaller than the wavelength, and a value for a range is a mean over photon energy.", "The lowest plasmon is taken as the first energy at which ε₁ rises through zero with an ε₂ under 2, or under 5 if that zero is sharp. The strongest peak of energy loss can lie far higher."], "structure": {"cell": {"a": 3.559, "c": 14.522}, "sites": [["Zr", "4f", "1/3", "2/3", 0.5872], ["B", "2a", 0, 0, 0], ["Bi", "2c", "1/3", "2/3", 0.25]], "relaxed_in": "r²SCAN", "starting_structure": "a calculated one from the Open Quantum Materials Database"}, "values": {"unscreened_plasma_energy_of_free_electrons_eV": 4.58, "least_unscreened_plasma_energy_over_polarisations_eV": 4.25, "polarisation_of_plasmon_and_onset": "across c", "lowest_plasmon_eV": 6.51, "interband_onset_eV": null, "reflectance_percent": {"450 nm": 46, "550 nm": 55, "633 nm": 57, "650 nm": 57}, "permittivity_at_633_nm": {"ε1": -3.4, "ε2": 21}, "interband_ε2": {"0.5 eV": 28, "0.75 eV": 26, "1 eV": 25, "1.25 eV": 26, "1.5 eV": 29, "2 eV": 20, "3 eV": 11, "5 eV": 10}, "plasmonic_quality_−ε1/ε2_at_633_nm": 0.16, "colour_CIELAB": {"L*": 79, "a*": -1, "b*": 8, "C*": 8}, "sunlight_absorbed_by_an_opaque_piece_percent": 44, "daylight_through_a_10_nm_film_percent": 27, "width_of_hyperbolic_range_eV": 0.0, "absorption_of_a_small_sphere_in_water_um2_per_um3": {"400 to 700 nm": 17, "700 to 1350 nm": 5.0}, "mean_interband_ε2_from_800_to_2500_nm": 27}, "ground_state": {"method": "r²SCAN", "program": "dft", "energy_above_hull_meV_per_atom": 73, "magnetic_order": "none"}, "notes_on_the_results": {"notes": ["The free electrons' plasma energy is 4.58 eV (4.7 across c and 4.3 along c). The plasmon is given for light polarised across c, where the crystal conducts best. That polarisation's ε₁ first rises through zero at 0.92 eV, but with an ε₂ of 36 that is too damped to count as a plasmon. The lowest zero that is sharp, or has little loss, is the plasmon at 6.51 eV. By axis, the lowest plasmons are: 6.51 eV (a zero at 0.92 eV is too damped) across c and none under 8 eV (a zero at 0.99 eV is too damped) along c.", "Up to 8 eV, the mean ε₂ of the transitions between bands has local peaks of 29 at 1.5 eV, 14 at 3.8 eV and 7.2 at 7.0 eV. For light polarised across c, the ε₂ of the transitions between bands is already over 1 at 0.3 eV, the lowest energy that is looked at, so no onset is given. A clear window, in which it stays under 1 just above the plasmon, is looked for only where the plasmon lies under 5 eV.", "At 633 nm, by axis, ε is −8.9 + 24i across c and 7.6 + 15i along c. Depending on the polarisation, it reflects 64% across c and 43% along c, a contrast of 21 points.", "The absorption of a small sphere of it in water has no strong, clear peak between 0.5 and 5 eV, but rises to 53 μm² per μm³ by 5 eV. The sphere's plasmon needs ε₁ near −3.5 and a small ε₂.", "From 1.51 eV to 2.91 eV, ε₁ is negative for one polarisation and positive for another, and that is the widest of several such stretches. But to count as hyperbolic it has to be larger in size than ε₂ in both, and no such range is 0.05 eV wide. Within that stretch it comes nearest at 2.20 eV, where ε is −8.7 + 16i across c and 9.3 + 13i along c."]}, "run_times": {"this_property": ["r²SCAN single point with independent-particle optics (8 atoms, 432 k-points, 110 bands, k·p interpolation between the k-points): 48 s on 4 vCPUs (AMD EPYC)."]}}